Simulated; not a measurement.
{"molecule": "MoCp2(OH)", "what": "The cross section and rate for the ionisation of bis(cyclopentadienyl)(hydroxo)molybdenum by electrons, with its polarisability, in the gas", "formula": "C10H11MoO", "ligands": {"Cp": "cyclopentadienyl", "OH": "hydroxo"}, "about": "Each species is calculated as one molecule in vacuum, in its lowest form found. Molecules are chosen to fill series, and some have never been made.", "series": ["The ions of Mo(OH)X2, in the gas", "The ions of MoCp2X, in the gas", "The ions of MoCpₙ(OH), in the gas", "The ions of MoCp₃₋ₙ(OH)ₙ, in the gas", "The ions of MoCp2(OH)ₙ, in the gas"], "method": {"structure": "The lowest form found of the neutral, a doublet, from starts that the learned potential OrbMol-v2 proposed. It was relaxed in ωB97X-D3(BJ), in PySCF.", "cross_section": "The binary-encounter-Bethe (BEB) model of Kim and Rudd (Phys. Rev. A 50, 3954), a formula with no fitted constant, on the binding and kinetic energies of Hartree–Fock orbitals from PySCF 2.15.1. Those are in def2-TZVP. The level with the largest share (85%) of the orbital that ωB97X-D3(BJ)'s ion lacks is moved to ωB97M-V's vertical ionisation energy, as is any that lies above that, and the others keep Hartree–Fock's energies, which are often too deep. The rates depend strongly on those levels, so they're rougher than the peak. It's the total over all the ions that a collision gives, but leaves out excitation followed by autoionisation. Orbitals of like energies are listed together. Atoms beyond Ne have that basis uncontracted, and SBKJC core potentials, after Huo and Kim (Chem. Phys. Lett. 319, 576). Ionisation from those cores is left out.", "on_G₀W₀'s_levels": "The same sum, on ωB97X-D3(BJ)'s orbitals in that basis, with their binding energies from PySCF's G₀W₀ (density-fitted, by analytic continuation), and with no level moved. Each estimates a band of the photoelectron spectrum, without spin–orbit coupling, though beyond about 20 eV a real band often breaks up into satellites. Levels that DFT puts deeper than 40 eV only keep DFT's energies, and are marked so. A level's make-up is Löwdin's, in the free atoms' orbitals. Each spin has levels of its own, which only roughly stand for the ion's multiplets.", "dipole_and_polarisability": "ωB97M-V without its VV10 term, in PySCF, with all electrons in x2c-TZVPPall and diffuse functions. The polarisability is the electronic part alone, from the dipole in small static fields."}, "checks_against_measurements": ["On 1 measured peak cross section of a transition metal's compound, BEB on Hartree–Fock's levels is off by 0.30 Å² (2.0%), but that is too few to judge. BEB on G₀W₀'s levels is off by 9.7%.", "The rates, and the cross sections away from the peak, aren't checked.", "On 23 measured first photoelectron bands of transition metals' compounds (mostly closed shells), G₀W₀ is off by a mean of 0.25 eV (2.6%) and at most 0.7 eV, which passes the limit of 5% that was set beforehand. Their deeper levels aren't checked.", "On 16 measured polarisabilities (of hydrides, halides, three metallocenes and OsO4), ωB97M-V is off by a mean of 0.31 Å³ (3.6%), which passes the limit of 6% that was set beforehand, as do its trends. It had no case like this one, so this counts as unchecked."], "vertical_ionisation_energy_eV": {"ωB97M-V": 5.74, "PBE0-D3(BJ)": 5.75, "r²SCAN-D4": 5.71, "B2GP-PLYP-D3(BJ)": 5.57}, "Hartree–Fock_orbitals_[binding_eV,kinetic_eV,electrons]": [[7.4, 46.2, 1], [7.5, 50.8, 1, "moved to the ionisation energy"], [8.1, 46.7, 1], [9.1, 37.5, 1], [9.4, 30.4, 1], [9.4, 39.0, 1], [9.8, 31.3, 1], [9.9, 39.4, 1], [10.2, 32.9, 3], [11.1, 53.6, 1], [12.2, 55.1, 2], [12.7, 55.1, 1], [13.7, 30.6, 2], [14.5, 36.9, 5], [14.7, 36.4, 3], [15.2, 34.3, 3], [15.4, 32.9, 5], [15.7, 33.6, 2], [16.1, 44.5, 2], [19.3, 26.8, 2], [19.7, 25.9, 2], [20.3, 36.0, 5], [20.7, 35.2, 3], [26.5, 41.3, 8], [32.1, 40.9, 4], [33.2, 69.3, 2], [48.7, 50.0, 2], [50.6, 49.3, 3], [51.3, 49.7, 1], [81.3, 32.8, 2], [306.0, 435.9, 20], [557.0, 794.5, 2]], "BEB_cross_section_Å²": {"8 eV": 0.462, "10 eV": 1.33, "12 eV": 3.04, "15 eV": 5.76, "20 eV": 11.4, "30 eV": 19.9, "50 eV": 27.1, "70 eV": 28.7, "100 eV": 28.0, "200 eV": 22.4, "500 eV": 13.2, "1000 eV": 8.04}, "its_peak": {"eV": 75, "Å²": 28.8}, "BEB_rate_coefficient_for_Maxwellian_electrons_m³_per_s": {"kT = 2 eV": {"value": 1.9e-15, "with_the_methods'_highest_and_lowest_ionisation_energies": [1.9e-15, 2e-15]}, "kT = 3 eV": {"value": 9.8e-15, "with_the_methods'_highest_and_lowest_ionisation_energies": [9.8e-15, 1e-14]}, "kT = 5 eV": {"value": 4.8e-14, "with_the_methods'_highest_and_lowest_ionisation_energies": [4.8e-14, 4.9e-14]}, "kT = 10 eV": {"value": 2.1e-13, "with_the_methods'_highest_and_lowest_ionisation_energies": [2.1e-13, 2.1e-13]}}, "on_G₀W₀'s_levels": {"G₀W₀_levels_[binding_eV,kinetic_eV,electrons,make-up]": [[5.7, 56.2, 1, "58% Mo 4d, 22% C 2p"], [5.9, 44.9, 1, "77% Mo 4d"], [6.3, 45.8, 1, "79% Mo 4d"], [8.9, 44.6, 2, "58% C 2p, 24% O 2p"], [9.1, 33.2, 2, "86% C 2p"], [9.5, 34.3, 2, "81% C 2p"], [9.6, 52.7, 1, "82% O 2p"], [9.8, 35.5, 2, "72% C 2p, 24% Mo 4d"], [10.5, 55.2, 1, "78% O 2p"], [10.8, 52.6, 2, "60% O 2p"], [12.4, 32.5, 2, "86% C 2p"], [13.1, 37.3, 6, "77% C 2p"], [13.3, 36.8, 2, "77% C 2p"], [13.8, 36.4, 6, "62% C 2p"], [14.1, 34.4, 4, "69% C 2p, 26% H 1s"], [14.4, 38.5, 2, "46% C 2p, 34% O 2p"], [17.6, 26.9, 4, "54% C 2p, 29% H 1s"], [18.0, 36.8, 6, "49% C 2p, 25% C 2s"], [18.3, 35.9, 2, "47% C 2p, 25% C 2s"], [22.6, 42.2, 8, "54% C 2s, 29% C 2p"], [26.8, 40.9, 2, "63% C 2s, 24% C 2p"], [27.3, 48.2, 1, "45% C 2s"], [27.6, 55.9, 2, "36% O 2s, 30% C 2s"], [28.2, 64.3, 1, "55% O 2s"], [43.4, 50.2, 1, "98% Mo 4p", "DFT's"], [44.6, 49.6, 3, "96% Mo 4p", "DFT's"], [45.3, 49.4, 2, "96% Mo 4p", "DFT's"], [71.7, 33.1, 2, "95% Mo 4s", "DFT's"], [280.0, 435.4, 20, "99% C 1s", "DFT's"], [521.2, 793.9, 2, "100% O 1s", "DFT's"]], "BEB_cross_section_Å²": {"8 eV": 1.01, "10 eV": 2.33, "12 eV": 4.5, "15 eV": 8.37, "20 eV": 15.3, "30 eV": 25.0, "50 eV": 32.6, "70 eV": 34.0, "100 eV": 32.8, "200 eV": 25.9, "500 eV": 15.1, "1000 eV": 9.14}, "its_peak": {"eV": 70, "Å²": 34.0}, "BEB_rate_coefficient_for_Maxwellian_electrons_m³_per_s": {"kT = 2 eV": 3.1e-15, "kT = 3 eV": 1.5e-14, "kT = 5 eV": 6.6e-14, "kT = 10 eV": 2.7e-13}, "agreement": "Its first level, at 5.69 eV, is 1% below ωB97M-V's vertical ionisation energy without its spin–orbit shift. Its peak is 18% above that on Hartree–Fock's levels, and its rate at kT = 3 eV is 50% above theirs."}, "in_ωB97M-V": {"dipole_moment_D": 2.36, "mean_polarisability_Å³": 21.1}, "atoms_in_ωB97X-D3(BJ)_Å": "Mo 0.000 0.000 0.000; C 1.412 1.601 -0.846; C 2.193 0.740 -0.040; C 1.722 0.822 1.311; C 0.643 1.735 1.358; C 0.452 2.218 0.022; H 1.546 1.792 -1.909; H 2.990 0.091 -0.402; H 2.098 0.246 2.156; H 0.094 2.043 2.246; H -0.279 2.964 -0.279; C -1.909 -1.307 0.191; C -1.447 -1.396 -1.159; C -1.501 -0.111 -1.744; C -1.999 0.780 -0.736; C -2.255 0.036 0.463; H -1.911 -2.125 0.909; H -1.042 -2.292 -1.624; H -1.251 0.146 -2.771; H -2.194 1.841 -0.873; H -2.670 0.424 1.391; O 0.818 -1.801 0.362; H 1.725 -1.802 0.675", "run_times": ["ωB97X-D3(BJ) relaxations of a neutral species, with its vibrations, and its single points in four functionals and with spin–orbit coupling, and its ions at that structure, its Hartree–Fock orbitals and its dipole in small fields, in PySCF (23 atoms): 3,167 s on 16 vCPUs (AMD EPYC).", "ωB97X-D3(BJ) single points of a neutral and its cation, with the neutral's Hartree–Fock orbitals and G0W0 levels, in PySCF (23 atoms): 702 s on 16 vCPUs (AMD EPYC)."]}